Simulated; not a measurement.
{"formula": "Cs2CrCl5", "space_group": "P4/mmm", "property": "refractive index and optical absorption", "method": {"name": "r²SCAN+U+rVV10 by independent particles, moved to HSE06's gap, without excitons, local fields, phonons or spin–orbit coupling", "program": "dft", "known_error": "We have no test on magnets, and in our tests on 54 other crystals with direct gaps over 1.2 eV, it missed the refractive index measured below the gap by 3% on average."}, "notes": ["In a magnet one shift for all transitions is crude, and those within an ion's own shell, which colour many such crystals, are missing.", "The onsets share the error of HSE06's gap. In our tests on 44 magnetic insulators of 3d metals, HSE06 missed the measured gap, mostly an edge of absorption, by 0.7 eV on average, and was usually too wide.", "The remaining notes are on the crystal's structure and ground state.", "In our tests on five chlorides and bromides, the gap in r²SCAN with a U was up to 1.5 eV too narrow.", "r²SCAN+U+rVV10 can choose the wrong magnetic order, or give one to a crystal that really has none."], "structure": {"cell": {"a": 7.289, "c": 4.843}, "sites": [["Cs", "2e", 0, 0.5, 0.5], ["Cr", "1a", 0, 0, 0], ["Cl", "1b", 0, 0, 0.5], ["Cl", "4j", 0.2277, 0.2277, 0]], "relaxed_in": "r²SCAN+U+rVV10 (U = 1 eV on Cr)", "starting_structure": "a calculated one from the Alexandria database"}, "values": {"refractive_index_at_long_wavelengths": 1.72, "electronic_permittivity": 2.97, "refractive_index_at_589_nm": 1.77, "refractive_index_at_589_nm_by_polarisation": {"across c": 1.76, "along c": 1.78}, "birefringence_at_long_wavelengths": 0.007, "birefringence_at_589_nm": 0.019, "abbe_number": 21, "onset_of_direct_absorption_at_1_per_μm_eV": 3.54, "onset_above_band_gap_eV": 0.48, "onset_of_direct_absorption_at_10_per_μm_eV": 3.67, "direct_absorption_at_589_nm_per_μm": 0, "efficiency_of_an_ideal_solar_cell_0.5_μm_thick_by_direct_absorption_percent": 1.4}, "ground_state": {"method": "r²SCAN+U+rVV10", "program": "dft", "energy_above_hull_meV_per_atom": 40, "magnetic_order": "antiferromagnetic"}, "notes_on_the_results": {"notes": ["Every transition is moved up by 1.11 eV, which makes the least direct gap 3.08 eV, as in HSE06. That is also its band gap, to within 0.02 eV.", "The transition across r²SCAN+U+rVV10's least direct gap is forbidden or nearly so: its Kane energy 2|p|²/m is under 0.01 eV. The first transition at that point whose mean Kane energy is 1 eV or more lies 0.72 eV higher.", "Direct absorption that is under 1 per μm, but can still matter in a thick piece, begins at the least direct gap of 3.08 eV.", "Some polarisation reaches 1 per μm at 3.44 eV, and at 3.55 eV all of them do, a spread of 0.11 eV. By axis, it is first reached at 3.44 eV across c and 3.55 eV along c.", "Up to 10 eV, the mean ε₂, smoothed by 0.1 eV, has 5 peaks, of which the lowest in energy and the most prominent are 1.1 at 3.8 eV, 0.90 at 4.7 eV, 4.1 at 6.1 eV and 1.5 at 7.7 eV.", "Sunlight (AM1.5G) offers 1.5 mA/cm² above the band gap of 3.06 eV, of which a film 500 nm thick on a mirror, with no reflection at its front, absorbs 0.6. With only the radiative loss of a perfect absorber with that gap, a film's efficiency would be 1.4%."]}, "run_times": {"this_property": ["HSE06 single point with band energies (16 atoms, 3×3×3 k-mesh, bands at 4 k-points, spin-polarised): 1.8 min on 16 vCPUs (Intel Xeon).", "r²SCAN+U+rVV10 single point with independent-particle optics (16 atoms, 72 k-points, 36-point k-mesh for the optics, 166 bands, k·p interpolation between the k-points, spin-polarised): 1.9 min on 16 vCPUs (Intel Xeon).", "r²SCAN+U+rVV10 single point with independent-particle optics (16 atoms, 72 k-points, 1 k-point for the optics, 42 empty bands, spin-polarised): 30 s on 16 vCPUs (Intel Xeon).", "Together these used 66 vCPU-minutes."]}}